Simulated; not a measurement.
{"formula": "YPd2Zn10", "space_group": "Fmmm", "property": "electric field gradients and quadrupole couplings", "method": {"name": "r²SCAN", "program": "our DFT code", "known_error": "In our tests on 74 crystals, 83 quadrupole couplings of various elements lay typically 10% from the measured ones, and within 25% four times in five, though small ones can be far off."}, "notes": ["The gradients are for atoms at rest. Vzz is the tensor's principal value of largest size. A coupling is the size of eQVzz/h, for the isotope's tabulated quadrupole moment Q (Stone, IAEA, INDC(NDS)-0833, 2021). A site's number counts its element's sites in the structure's order.", "The gradient at Pd is what is left of large parts that cancel. In our repeats of gradients over 0.3 × 10²¹ V/m² that passed our other checks, our DFT code's and VASP's sizes differed by over a quarter at 3 of 36 sites of Pd and 12 of 55 of Pt."], "caution": "Some of these results are doubtful; see the notes after them.", "values": {"sites": {"Y": {"Vzz_1e21_V_per_m2": -4.29, "asymmetry": 0.51}, "Pd": {"Vzz_1e21_V_per_m2": -6.23, "asymmetry": 0.73, "isotope": "105Pd", "quadrupole_coupling_size_MHz": 99.5, "highest_NQR_line_MHz": 27.5}, "Zn1": {"Vzz_1e21_V_per_m2": -2.3, "asymmetry": 0.38, "Vzz_axis": "along b", "isotope": "67Zn", "quadrupole_coupling_size_MHz": 6.78, "highest_NQR_line_MHz": 1.98}, "Zn2": {"Vzz_1e21_V_per_m2": -3.57, "asymmetry": 0.86, "Vzz_axis": "at 34° to its shortest bond (to Zn)", "isotope": "67Zn", "quadrupole_coupling_size_MHz": 10.5, "highest_NQR_line_MHz": 2.85}, "Zn3": {"Vzz_1e21_V_per_m2": 3.23, "asymmetry": 0.75, "Vzz_axis": "along a", "isotope": "67Zn", "quadrupole_coupling_size_MHz": 9.54, "highest_NQR_line_MHz": 2.63}}}, "structure": {"cell": {"a": 5.308, "b": 12.292, "c": 12.38}, "sites": [["Y", "4a", 0, 0, 0], ["Pd", "8d", 0.25, 0, 0.25], ["Zn", "8e", 0.25, 0.25, 0], ["Zn", "16m", 0, 0.1088, 0.3923], ["Zn", "16m", 0, 0.1734, 0.1781]], "relaxed_in": "r²SCAN", "starting_structure": "a calculated one from the Alexandria database"}, "ground_state": {"method": "r²SCAN", "program": "our DFT code", "energy_above_hull_meV_per_atom": 68, "magnetic_order": "none"}, "notes_on_the_results": {"notes": ["At Y and Pd, a coarser mesh of k-points may change the gradient by up to a quarter, or by 0.04 × 10²¹ V/m² where it is small.", "Where the asymmetry is near 1, Vzz's sign and axis say little."]}, "run_times": {"this_property": ["Our DFT code, r²SCAN single point with electric field gradients, 2 runs (13 atoms): 18 s (500 k-points) and 27 s (1,215 k-points) on 16 vCPUs (AMD EPYC)."]}}